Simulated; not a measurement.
{"formula": "BaBPO5", "space_group": "P3_121", "property": "pair of antisites", "of": {"defect": "B and Ba on each other's sites", "charge": 0}, "method": {"name": "r²SCAN supercell, relaxed in a fixed cell", "program": "dft", "known_error": "It wasn't checked against measurement; in our tests larger cells changed it by up to 0.52 eV, and may change it by more where the two atoms aren't neighbours or leave their sites."}, "notes": ["Only the neutral defect was calculated, though in a crystal with a gap a charged one may cost less.", "The remaining notes are on the crystal's structure and ground state.", "The gap in r²SCAN is typically 20 to 30% too narrow, by our tests."], "structure": {"cell": {"a": 7.136, "c": 6.996}, "sites": [["Ba", "3a", 0.3939, 0, "1/3"], ["B", "3a", 0.9068, 0, "1/3"], ["P", "3b", 0.389, 0, "5/6"], ["O", "3b", 0.9596, 0, "5/6"], ["O", "6c", 0.1391, 0.3216, 0.0368], ["O", "6c", 0.1432, 0.5702, 0.2994]], "relaxed_in": "r²SCAN", "starting_structure": "a calculated one from the Materials Project"}, "values": {"energy_to_exchange_two_nearby_atoms_eV": null}, "ground_state": {"method": "r²SCAN", "program": "dft", "energy_above_hull_meV_per_atom": 0, "magnetic_order": "none"}, "notes_on_the_results": {"notes": ["Its energy isn't settled. Of the 16 atoms over 5.0 Å away, it moves 3 by more than the 0.5 Å that is allowed. The largest such move is O's 0.76 Å, so the supercell may be too small for it, or the crystal unstable. In a supercell of 72 atoms that repeats every 10.0 Å, the calculation gave 6.43 eV for the exchange of B–Ba (3.45 Å). A lone swap's energy in this crystal may be very different, so nothing here counts as a value. A learned potential (PET-OMat) gave DFT its first guess. B–Ba (3.48 Å) doesn't count, since on relaxing one of the two atoms goes back to its own site."]}, "run_times": {"this_property": ["The learned potential PET-OMat, relaxations of a supercell with an antisite pair (72 atoms, 3 defect positions): 4.2 min on 16 vCPUs (AMD EPYC).", "r²SCAN relaxation in a fixed cell, 4 runs (72 atoms, 9 k-points): from 21 s (10 steps) to 2.4 min (24 steps) on 16 vCPUs, summing to 6.9 min.", "r²SCAN single point, 7 runs (72 atoms): from 17 s (9 k-points, spin-polarised) to 74 s (3×3×3 k-mesh) on 16 vCPUs, summing to 5.0 min.", "r²SCAN single point, 2 runs (24 atoms): 20 s (3×3×3 k-mesh) and 38 s (81 k-points) on 4 vCPUs (Intel Xeon).", "Together these used 4.4 vCPU-hours.", "Its runs, timed or not, include those on the perfect crystal."]}}